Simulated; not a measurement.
{"what": "The passage of one Mo atom through graphene with a single C vacancy, at 2% biaxial tension.", "series": ["Metals through graphene with a single C vacancy, at 2% biaxial tension (the metal changes)", "Mo through graphene with a single C vacancy, under biaxial tension (the strain changes)"], "method": "Plane-wave PAW DFT in our DFT code, with a smooth cutoff about 450 eV, Gaussian smearing of 0.05 eV, a dipole correction and a search for lower electronic states at each minimum and top. Structures, and every value that names no other method, are from r²SCAN+rVV10 on a shifted 2×2 k-mesh, at its own lattice constant. The values of HSE06+rVV10, rev-vdW-DF2, RPBE are single points at those structures, and not their own minima or saddles. HSE06's rVV10 has our DFT code's own fitted damping. RPBE has no dispersion. Each value under energies includes the change that r²SCAN+rVV10 gave on a shifted 4×4 k-mesh. The periodic cell is neutral, with one guest, and the sheet free-standing, with no substrate, metal film or field. Energies are static, with no zero-point or thermal terms, and with collinear spin and no spin–orbit coupling.", "search": "The learned potential PET-MAD-S 1.6 proposed the structures: it dropped the atom on up to ten spots of each face (or of one, where they're alike) and put it at 16 random places in the sheet, all within 2.3 Å of the defect's middle, and relaxed 10 ways through, of which 1 had its minima relaxed in DFT. The minima and tops given here were then relaxed in r²SCAN+rVV10, with every atom free and the cell fixed, the tops by a climbing elastic band. The atom was also dropped into the widest channel in r²SCAN+rVV10 itself. The path is the lowest over all those hops, which may be joined through copies by symmetry. Hops that looked far lower than the highest weren't climbed. No path was tried on which the atom stays behind in place of one of the sheet's, so a lower route may exist.", "lab_check": "The barriers are unchecked, as we found no measured one for a metal's passage through a known opening. Against related measurements, mostly on supported sheets or bulk crystals, r²SCAN+rVV10 missed two of our marks. Taking a top under the free atom's energy plus 0.3 eV as passable, it gave 4 of 5 reported outcomes (3 of them inferred with DFT's help), but not the only one that was blocked, Au at bilayer silica. For K on graphene it gave a binding 46% (0.46 eV) stronger, and a height just over 7% lower, than those on graphite, against marks of 25% and 7%. It met our marks on 6 bond lengths in graphene's holes (1.2% off on average; 4 are EXAFS fits of N-doped carbon powders) and on adatoms' sites and magnetism (5 of 6 right, but not Co's site).", "known_errors": "The search can miss a lower path or minimum. A second one, with other random starts and twice the effort, moved 5 of 58 random cases' barriers by over 0.1 eV: one down by 0.4 eV (53%), and four up by 8 to 14%. Another learned potential led DFT to a barrier over 0.1 eV lower in 2 of 27 (by 4 to 5%), and to such a deeper minimum in 1 of 28 (by 7% of its binding). Cells about twice as large moved 10 barriers by 0.05 eV on average (1.5% of their mean, but 45% of the smallest), and their binding energies by up to 7%, though the cases that depend most on the k-mesh weren't among them. In 4 cases VASP, on the same structures, differed by up to 0.02 eV in the barrier (at most 8%) and up to 0.13 eV in the binding energy (29% of that one).", "definitions": "A minimum counts if the guest has pulled none of the sheet's atoms from its place and lies within 3.1 Å of the defect's axis, or else only where no other was found. A landing is the lowest such one that an atom dropped from that side relaxed into, which can lie within the sheet, or at which the proposed paths stopped at over 0.5 Å from the middle on that side, if the way from there has the same top. A barrier is the path's top over that landing, so it leaves out the energy to get away again afterwards. The binding energy is the free atom's and the empty sheet's, less that of the deepest minimum that counts, which needn't lie on the path. A height is over the sheet's middle plane, as that lies about the atom. The solid metal is bcc Mo.", "empty_sheet": {"cell": "C71", "unstrained_lattice_constant_A": 2.455, "faces_are_alike": true, "widest_straight_channel_radius_to_the_nuclei_A": 1.55, "buckling_A": 0.01, "cell_moment_muB": {"r²SCAN+rVV10": 2.0, "HSE06+rVV10": 2.0, "rev-vdW-DF2": 2.0, "RPBE": 2.0}, "work_function_of_the_upper_face_eV": 4.54, "about": "This is the lowest form that was found from starts near the plain cut. One whose atoms have hopped to other sites could be lower.", "largest_move_as_the_opening_relaxed_A": 0.15}, "free_atom_moment_muB": {"r²SCAN+rVV10": 6.0, "HSE06+rVV10": 6.0, "rev-vdW-DF2": 6.0, "RPBE": 6.0}, "outcome": "In r²SCAN+rVV10 the opening holds the atom 7.1 eV more tightly than the perfect sheet does, so getting away costs more than passing.", "energies": {"barrier_from_above_eV": {"r²SCAN+rVV10": 3.71, "HSE06+rVV10": 3.7, "rev-vdW-DF2": 3.7, "RPBE": 3.88}, "binding_energy_eV": {"r²SCAN+rVV10": 7.5, "HSE06+rVV10": 7.81, "rev-vdW-DF2": 8.17, "RPBE": 7.18}, "top_over_the_free_atom_eV": {"r²SCAN+rVV10": -3.79, "HSE06+rVV10": -4.11, "rev-vdW-DF2": -4.48, "RPBE": -3.3}, "deepest_minimum_over_the_solid_metal_eV": {"r²SCAN+rVV10": -1.51}, "top_over_the_solid_metal_eV": {"r²SCAN+rVV10": 2.2}, "deepest_minimum_over_an_adatom_on_the_perfect_sheet_eV": {"r²SCAN+rVV10": -7.13, "HSE06+rVV10": -7.48, "rev-vdW-DF2": -7.73, "RPBE": -7.3}, "top_over_an_adatom_on_the_perfect_sheet_eV": {"r²SCAN+rVV10": -3.43, "HSE06+rVV10": -3.78, "rev-vdW-DF2": -4.03, "RPBE": -3.41}}, "agreement": {"barrier_from_above": "The 4 functionals span 0.18 eV (5% of r²SCAN+rVV10's value), and agree on the sign.", "binding_energy": "The 4 functionals span 0.99 eV (13% of r²SCAN+rVV10's value), and agree on the sign.", "top_over_the_free_atom": "The 4 functionals span 1.18 eV (31% of r²SCAN+rVV10's value), and agree on the sign."}, "rates": {"about": "log₁₀ of the passages a second of an atom at the upper landing, by Arrhenius's law with an assumed, and not calculated, attempt frequency of 10¹³ per second. It leaves out getting away on the far side, and the atom's leaving by easier ways.", "at_100_C": {"r²SCAN+rVV10": -37.1, "HSE06+rVV10": -37.0, "rev-vdW-DF2": -37.0, "RPBE": -39.4, "spread_in_decades": 2.4}, "at_400_C": {"r²SCAN+rVV10": -14.8, "HSE06+rVV10": -14.7, "rev-vdW-DF2": -14.7, "RPBE": -16.0, "spread_in_decades": 1.3}}, "landing_from_above": {"height_A": 1.29, "nearest_neighbours_A": {"C": [1.95, 1.95, 1.95]}, "guest_hirshfeld_moment_muB": 1.74, "guest_bader_charge_e": 1.23, "largest_move_of_a_sheet_atom_A": 0.38, "cell_moment_muB": {"r²SCAN+rVV10": 2.0, "HSE06+rVV10": 2.0, "rev-vdW-DF2": 2.0, "RPBE": 2.0}, "work_function_of_the_upper_face_eV": 3.83}, "top_of_the_path": {"height_A": 0.0, "nearest_neighbours_A": {"C": [1.83, 1.84, 1.85]}, "guest_hirshfeld_moment_muB": 1.34, "guest_bader_charge_e": 1.39, "largest_move_of_a_sheet_atom_A": 0.71, "cell_moment_muB": {"r²SCAN+rVV10": 2.0, "HSE06+rVV10": 2.0, "rev-vdW-DF2": 2.0, "RPBE": 2.0}, "work_function_of_the_upper_face_eV": 4.37, "energy_of_bending_the_sheet_alone_eV": 2.19}, "path": {"about": "From above to below, in r²SCAN+rVV10, without the finer mesh. Energies count from the landing from above, and the images' include the smearing's entropy.", "steps": [{"minimum_eV": 0.0, "height_A": 1.29, "nearest_neighbours_A": {"C": [1.95, 1.95, 1.95]}}, {"hop": "climbed", "top_eV": 3.71, "images_height_A": [1.29, 1.09, 0.0, -1.08, -1.29], "images_eV": [0.0, 0.5, 3.71, 0.55, 0.0], "images_cell_moment_muB": [2.0, 2.0, 2.0, 2.0, 2.0]}, {"minimum_eV": 0.0, "height_A": -1.29, "nearest_neighbours_A": {"C": [1.95, 1.95, 1.95]}}], "crosses_this_far_from_the_axis_A": 0.1}, "structures": {"about": "Cartesian positions in Å, from r²SCAN+rVV10, of the guest and of 24 of the sheet's atoms about its way.", "cell": [[15.023, 0.0, 0.0], [-7.512, 13.01, 0.0], [0.0, 0.0, 14.0]], "empty": ["C 1.31 -0.76 0.00", "C -1.23 2.18 0.00", "C 0.05 1.59 0.00", "C -1.24 3.63 0.00", "C 1.23 -2.16 0.00", "C 2.50 -2.89 0.00", "C 2.49 0.01 0.00", "C 3.75 -0.72 0.00", "C 1.28 2.21 0.00", "C 2.52 1.47 0.00", "C 0.01 4.36 0.00", "C 1.27 3.66 0.00", "C 3.75 -2.16 0.00", "C 3.76 2.17 0.00", "C -3.77 -0.74 0.00", "C -3.77 -2.18 0.00", "C -2.53 -2.93 0.00", "C -2.50 -0.02 0.00", "C -1.35 -0.83 0.00", "C -3.74 2.16 0.00", "C -2.49 1.44 0.00", "C 0.00 -4.34 0.00", "C -1.28 -2.21 0.00", "C -0.01 -2.92 0.00"], "landing_from_above": ["Mo 0.00 0.00 1.48", "C 1.39 -0.80 0.37", "C -1.27 2.22 0.15", "C 0.00 1.60 0.37", "C -1.27 3.65 0.01", "C 1.29 -2.21 0.15", "C 2.53 -2.92 0.01", "C 2.56 -0.01 0.14", "C 3.79 -0.73 0.01", "C 1.27 2.22 0.14", "C 2.52 1.45 0.12", "C 0.00 4.36 -0.01", "C 1.27 3.65 0.01", "C 3.77 -2.18 -0.01", "C 3.76 2.17 0.00", "C -3.79 -0.73 0.02", "C -3.77 -2.18 0.00", "C -2.53 -2.92 0.02", "C -2.56 -0.01 0.15", "C -1.39 -0.80 0.38", "C -3.76 2.17 0.01", "C -2.52 1.45 0.12", "C 0.00 -4.34 0.01", "C -1.29 -2.21 0.15", "C 0.00 -2.91 0.12"], "top_of_the_path": ["Mo 0.01 -0.06 0.01", "C 1.50 -0.91 -0.66", "C -1.29 2.29 0.21", "C 0.02 1.77 0.14", "C -1.28 3.70 0.10", "C 1.31 -2.27 -0.24", "C 2.54 -2.96 -0.08", "C 2.58 -0.02 -0.32", "C 3.81 -0.73 -0.12", "C 1.30 2.30 -0.07", "C 2.52 1.47 -0.20", "C 0.00 4.40 0.02", "C 1.29 3.71 -0.05", "C 3.78 -2.19 -0.09", "C 3.77 2.18 -0.12", "C -3.82 -0.74 0.13", "C -3.79 -2.19 0.07", "C -2.55 -2.97 0.05", "C -2.59 -0.03 0.33", "C -1.50 -0.94 0.58", "C -3.76 2.17 0.15", "C -2.52 1.46 0.27", "C 0.00 -4.37 -0.03", "C -1.33 -2.29 0.18", "C 0.00 -2.94 -0.04"]}, "run_times": ["relaxation with r²SCAN+rVV10 in our DFT code (2 atoms): 4 s on 8 vCPUs (AMD EPYC).", "starting structures, relaxed by the learned potential PET-MAD-S 1.6 (71 atoms): 61 s on 4 vCPUs (AMD EPYC).", "r²SCAN+rVV10 relaxations in our DFT code, with searches for lower electronic states, 17 runs (71 to 72 atoms): 140 to 906 s each on 16 vCPUs (AMD EPYC, Intel Xeon).", "a search for resting places and paths, by the learned potential PET-MAD-S 1.6 (72 atoms): 299 s on 8 vCPUs (AMD EPYC).", "r²SCAN+rVV10 climbing elastic band in our DFT code, with a search for lower electronic states at its top (72 atoms): 710 s on 16 vCPUs (AMD EPYC).", "single points in our DFT code, with searches for lower electronic states, by r²SCAN+rVV10, rev-vdW-DF2, RPBE, 4 runs (1 to 72 atoms): 29 to 628 s each on 16 vCPUs (AMD EPYC).", "HSE06+rVV10 single point in our DFT code, started from r²SCAN+rVV10's, with searches for lower electronic states, 4 runs (1 to 72 atoms): 16 to 39 s each on one H200.", "single points in our DFT code, with searches for lower electronic states, by r²SCAN+rVV10 (71 atoms): 149 s on 16 vCPUs (Intel Xeon).", "r²SCAN+rVV10 relaxation of the solid metal in our DFT code (1 atoms): 9 s on 8 vCPUs (AMD EPYC)."]}